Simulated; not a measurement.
{"formula": "ZnAs2", "space_group": "I4_122", "property": "elastic stiffness", "method": {"name": "r²SCAN, from the stresses under strains of about 1% with the atoms relaxed, at 0 K", "program": "dft", "known_error": "In our tests of r²SCAN on semiconductors and insulators without moments, the bulk modulus was typically 6% from the measured one (167 crystals), and the shear modulus 4%, mostly too high (57)."}, "notes": ["The constants are the independent ones, in Voigt's notation, with x along a and y in the plane of a and b.", "The first three moduli are a polycrystal's, as Hill's means of Reuss's and Voigt's bounds, and they give the sound speeds and the Debye temperature. The hydrostatic bulk modulus is a single crystal's, in the limit of zero pressure. The minimum conductivity is Cahill's estimate of what vibrations alone would carry in the same solid fully disordered, at high temperature, and isn't the crystal's.", "An elastically stable crystal can still have unstable vibrations."], "caution": "Some of these results are doubtful; see the notes after them.", "values": {"bulk_modulus_GPa": 53.7, "shear_modulus_GPa": 32.7, "young_modulus_GPa": 81.5, "poisson_ratio": 0.25, "elastically_stable": true, "elastic_constants_GPa": {"C11": 72.1, "C12": 49.2, "C13": 33.3, "C33": 111, "C44": 44.1, "C66": 53.4}, "density_g_per_cm3": 5.55, "hydrostatic_bulk_modulus_GPa": 53.5, "bulk_modulus_bounds_GPa": [53.5, 54.0], "shear_modulus_bounds_GPa": [27.7, 37.6], "universal_anisotropy_index": 1.8, "bulk_over_shear_modulus": 1.65, "young_moduli_along_x_y_z_GPa": [37.4, 37.4, 92.2], "linear_compressibilities_along_x_y_z_per_TPa": [6.9, 6.9, 4.89], "longitudinal_sound_speed_km_per_s": 4.19, "transverse_sound_speed_km_per_s": 2.43, "mean_sound_speed_km_per_s": 2.69, "debye_temperature_K": 288, "minimum_lattice_thermal_conductivity_W_per_m_K": 0.65}, "measured": ["Measured on ZnAs2 (monoclinic, P21/c): Debye temperature 234 K.", "Measured on ZnAs2 (P21/c): bulk modulus 56 GPa.", "Measured on ZnAs2 (orthorhombic): density 5.08 g/cm³.", "Measured on ZnAs2 (P21/c): density 5.08 g/cm³."], "structure": {"cell": {"a": 7.655, "c": 4.396}, "sites": [["Zn", "4a", 0, 0, 0], ["As", "8f", 0.4504, 0.25, 0.125]], "relaxed_in": "r²SCAN", "starting_structure": "a calculated one from the Alexandria database"}, "ground_state": {"method": "r²SCAN", "program": "dft", "energy_above_hull_meV_per_atom": 82, "magnetic_order": "none"}, "notes_on_the_results": {"notes": ["The crystal is so anisotropic that its polycrystal's shear modulus, and what follows from that, is only a rough guide.", "The remaining notes are on the crystal's structure and ground state.", "The crystal lies 82 meV per atom above another structure of this formula, a measured one (COD 2106677) in space group P2_1/c.", "At its size, the gap in r²SCAN is typically 20 to 40% too narrow, by our tests, and can be under half the real one."]}, "run_times": {"this_property": ["r²SCAN relaxation in a fixed cell for the elastic constants, 4 runs (6 atoms, 384 k-points, 4 steps): 12 to 22 s each on 16 vCPUs (AMD EPYC), summing to 70 s.", "r²SCAN relaxation in a fixed cell for the elastic constants (6 atoms, 384 k-points, 3 steps): 21 s on 4 vCPUs (AMD EPYC).", "Together these used 20 vCPU-minutes."]}}